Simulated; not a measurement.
{"formula": "VO(PO4)", "space_group": "C2/m", "property": "one free layer's structure and bands, and the energy to peel it off the crystal", "method": {"name": "r²SCAN+rVV10, with HSE06 for the gap that is marked so", "program": "dft", "known_error": "In our tests its exfoliation energies lay within the wide scatter of measurements for three crystals and 35% under the one measurement for a fourth, the gaps of 11 monolayers were on average a fifth narrower than tunnelling spectra give on a substrate (which itself narrows them), and the ionisation energies of three dichalcogenides were within 0.15 eV of the usual values on a substrate, so that with the narrow gaps their affinities came out 0.4 to 0.6 eV too large, while wide-gap BN's ionisation energy was 1.5 eV too small. Those tests were all without HSE06."}, "notes": ["The layer's values leave out spin–orbit coupling.", "The layer was relaxed with about 14 Å of vacuum between its images, keeping its symmetry, and wasn't tested for distortions or unstable vibrations. Its cell is converged to about 0.3% by its stress, with any steps made between relaxations in fixed cells.", "The space group and the ground state are the bulk crystal's, as are the sizes of the errors in the later notes, though their warnings about the method hold for the layer too.", "The remaining notes are on the crystal's structure and ground state.", "In our tests on thirteen oxides of pentavalent V, the gap in r²SCAN was from 13% narrower than the measured one to 30% wider, and more often wider."], "caution": "Some of these results are doubtful; see the notes after them.", "values": {"exfoliation_energy_meV_per_Å2": 21.9, "exfoliation_energy_meV_per_atom": 60, "exfoliation_energy_without_relaxing_the_layer_meV_per_Å2": 28.1, "layer_band_gap_eV": 1.98, "layer_gap_is_direct": false, "layer_least_direct_gap_eV": 2.23, "layer_valence_top_at": "Γ", "layer_conduction_bottom_at": "M", "layer_band_gap_hse06_eV": 3.3, "layer_ionisation_energy_eV": 8.05, "layer_electron_affinity_eV": 6.06, "layer_magnetic_order": "none", "layer_thickness_between_outermost_nuclei_Å": 2.15, "layer_strain_when_freed_percent": {"least": -0.8, "greatest": -0.6}, "layer_spacing_in_the_crystal_Å": 4.18, "shortest_contact_between_layers_Å": 2.56}, "structure": {"free_layer": {"layer_group_in_its_standard_setting": "p4/nmm", "cell": {"a": 6.146, "b": 6.146, "gamma": 90.0}, "columns": ["element", "x", "y", "height_Å"], "atoms": [["V", 0.5, 0.5, -0.474], ["V", 0.0, 0.0, 0.474], ["P", 0.0, 0.5, 0.0], ["P", 0.5, 0.0, 0.0], ["O", 0.0, 0.0, -1.076], ["O", 0.2012, 0.5, -0.913], ["O", 0.5, 0.2012, -0.913], ["O", 0.5, 0.7988, -0.913], ["O", 0.7988, 0.5, -0.913], ["O", 0.0, 0.2988, 0.913], ["O", 0.0, 0.7012, 0.913], ["O", 0.2988, 0.0, 0.913], ["O", 0.7012, 0.0, 0.913], ["O", 0.5, 0.5, 1.076]], "relaxed_in": "r²SCAN+rVV10"}, "bulk_crystal": {"cell": {"a": 8.678, "b": 6.184, "c": 6.199, "beta": 105.39}, "sites": [["V", "4i", 0.1841, 0, 0.2204], ["P", "4i", 0.2463, 0, 0.752], ["O", "4i", 0.1221, 0, 0.8909], ["O", "4i", 0.1525, 0, 0.5043], ["O", "4i", 0.3693, 0, 0.2746], ["O", "8j", 0.1457, 0.3004, 0.1953]], "relaxed_in": "r²SCAN+rVV10", "starting_structure": "a calculated one from the Materials Project"}}, "ground_state": {"method": "r²SCAN+rVV10", "program": "dft", "energy_above_hull_meV_per_atom": 23, "magnetic_order": "none"}, "notes_on_the_results": {"notes": ["Where the edges lie is less sure than the gap, since other valleys may come close.", "In HSE06, by the DFT code, at the same positions and without spin–orbit coupling, the layer's gap is 3.30 eV, indirect by 0.31 eV. The crystal's gap in HSE06 is 3.35 eV.", "The shortest contact between the crystal's layers is V–O, which may be partly a chemical bond, unlike those in the van der Waals crystals of our tests.", "The longer bonds between the layers would make the crystal count as three-dimensional if all were about 0.1 Å shorter, so calling it layered says little about how firmly the layers hold.", "The remaining notes are on the crystal's structure and ground state.", "The crystal lies 23 meV per atom above another structure of this formula, one from the Materials Project in space group P4/n."]}, "run_times": {"this_property": ["r²SCAN+rVV10 single point, 10 runs (14 atoms): from 10 s (16 k-points, cell with vacuum) to 24 s (112 k-points) on 4 vCPUs (AMD EPYC), summing to 2.8 min.", "r²SCAN+rVV10 single point, 6 runs (14 atoms, 112 k-points): 6 to 8 s each on 16 vCPUs (AMD EPYC), summing to 40 s.", "r²SCAN+rVV10 relaxation in a fixed cell, 4 runs (14 atoms, 16 k-points, cell with vacuum): from 9 s (6 steps) to 15 s (8 steps) on 16 vCPUs (AMD EPYC), summing to 45 s.", "r²SCAN+rVV10 single point with band energies (14 atoms, 16 k-points, bands at 30 k-points, cell with vacuum): 8 s on 16 vCPUs (AMD EPYC).", "r²SCAN+rVV10 single point with band energies (14 atoms, 16 k-points, bands at 14 k-points, cell with vacuum): 26 s on 4 vCPUs (AMD EPYC).", "HSE06 single point with band energies, 2 runs (14 atoms): 21 s (75 k-points, bands at 1 k-point) and 25 s (16 k-points, bands at 2 k-points, cell with vacuum) on 16 vCPUs (AMD EPYC).", "Together these used 50 vCPU-minutes."]}}